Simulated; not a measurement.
{"formula": "Ca8Sb5As", "space_group": "I-4", "property": "band gap", "method": {"name": "HSE06, without phonons or spin–orbit coupling", "program": "dft", "known_error": "In our tests HSE06 closed several narrow gaps, of up to 0.3 eV, and an optical one of 0.75 eV. A zero can also be false where the real crystal has a lower symmetry."}, "structure": {"cell": {"a": 9.312, "c": 9.396}, "sites": [["Ca", "8g", 0.0709, 0.1884, 0.3013], ["Ca", "8g", 0.0742, 0.3281, 0.956], ["Sb", "2a", 0, 0, 0], ["Sb", "8g", 0.1225, 0.2513, 0.6287], ["As", "2c", 0, 0.5, 0.25]], "relaxed_in": "r²SCAN+rVV10", "starting_structure": "a calculated one from the Alexandria database"}, "values": {"band_gap_eV": 0.0, "band_gap_with_spin_orbit_eV": null}, "ground_state": {"method": "r²SCAN+rVV10", "program": "dft", "energy_above_hull_meV_per_atom": 36, "band_gap_eV": 0.0, "band_gap_with_spin_orbit_eV": 0.0, "magnetic_order": "none"}, "notes_on_the_results": {"notes": ["HSE06 with spin–orbit coupling wasn't run, since so plain a metal would have no gap with it either.", "The remaining notes are on the crystal's structure and ground state.", "The ground state's Fermi level lies about 0.7 eV below a gap of about 1.4 eV, with 2 holes between them for every 14 atoms."]}, "run_times": {"this_property": ["HSE06 single point with band energies (14 atoms, 32 k-points, bands at 3 k-points): 37 s on 16 vCPUs (AMD EPYC)."]}}